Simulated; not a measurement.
{"material": "amorphous W₆₀Si₄₀", "nominal_atomic_percent": {"Si": 40.0, "W": 60.0}, "how_its_cells_were_made": "The learned potential PET-MAD-S 1.6 cooled 6 melts of about 100 atoms (starting temperature 2700 to 3200 K) at 30 to 35 K/ps, with its pressure corrected to DFT's, to 45% of their starting temperature, and then to 300 K in a few ps. VASP, in r²SCAN at one k-point, without spin, then relaxed each glass's atoms and volume at 0 K. So fast a quench leaves more disorder than a real glass has, and the composition may really crystallise or unmix.", "cell": "Number 3 of 5. One cell's values scatter about the glass's.", "atoms_in_the_cell": {"Si": 40, "W": 60}, "structure": {"method": "A learned potential's quench, relaxed in r²SCAN by VASP.", "cubic_cell_side_angstrom": 11.422, "positions_angstrom": {"Si": [[10.12, 0.2, 8.29], [4.34, 10.3, 4.65], [9.76, 6.02, 4.55], [0.32, 6.28, 1.1], [3.36, 9.11, 0.14], [6.83, 8.51, 2.13], [9.98, 9.3, 11.4], [7.52, 1.02, 5.36], [1.43, 8.27, 8.54], [8.36, 5.18, 0.69], [5.63, 5.39, 3.91], [10.31, 6.86, 10.55], [7.47, 0.4, 7.94], [6.1, 7.37, 9.84], [0.46, 3.64, 9.65], [9.77, 0.9, 1.05], [9.7, 7.56, 1.84], [3.59, 1.2, 8.08], [4.09, 0.07, 0.11], [3.87, 4.61, 2.41], [0.59, 0.43, 3.16], [2.33, 5.17, 9.78], [3.96, 2.94, 5.2], [4.9, 9.5, 8.85], [0.59, 1.7, 0.53], [2.08, 3.07, 2.88], [7.51, 8.67, 6.24], [3.79, 7.32, 5.56], [11.16, 3.18, 7.0], [10.51, 3.93, 0.47], [3.79, 7.14, 3.17], [5.41, 2.55, 11.03], [0.42, 4.79, 3.49], [3.14, 0.55, 3.18], [9.51, 5.02, 7.0], [1.91, 8.7, 2.11], [7.96, 2.5, 0.33], [11.02, 9.59, 4.95], [8.96, 4.04, 2.96], [9.49, 2.48, 4.75]], "W": [[7.58, 6.26, 5.74], [2.88, 0.75, 5.8], [4.15, 4.65, 11.36], [5.51, 6.6, 1.23], [5.83, 7.98, 4.37], [5.39, 1.22, 3.9], [9.93, 2.01, 10.04], [9.26, 4.48, 9.62], [7.84, 6.18, 2.91], [7.16, 3.59, 4.85], [11.03, 9.68, 2.21], [2.89, 6.27, 7.61], [1.93, 10.06, 4.23], [7.29, 2.4, 9.39], [10.07, 7.79, 6.49], [11.21, 0.83, 5.7], [7.42, 9.43, 8.76], [5.8, 10.57, 6.57], [0.02, 6.08, 8.47], [6.24, 0.63, 1.16], [4.36, 9.59, 2.3], [6.94, 10.45, 3.9], [7.96, 1.71, 2.74], [0.38, 7.32, 3.56], [6.61, 4.94, 10.45], [8.33, 10.29, 1.54], [3.3, 9.4, 6.93], [10.1, 8.96, 8.95], [8.89, 8.53, 4.05], [1.36, 7.79, 5.93], [2.21, 3.73, 7.61], [7.12, 4.49, 7.69], [2.57, 10.51, 9.5], [8.85, 2.34, 7.2], [0.34, 5.39, 5.96], [3.85, 2.2, 1.49], [1.02, 1.41, 8.29], [1.32, 2.82, 5.13], [8.06, 7.6, 11.34], [2.69, 2.07, 10.37], [5.95, 9.53, 11.28], [9.61, 11.4, 3.73], [8.29, 11.17, 10.47], [3.64, 7.48, 9.81], [5.7, 2.07, 6.87], [10.93, 2.62, 2.67], [0.62, 10.26, 7.25], [1.9, 11.02, 1.08], [0.94, 8.5, 10.98], [9.01, 10.58, 6.34], [2.74, 6.71, 1.01], [5.59, 7.51, 7.36], [8.38, 6.85, 8.55], [4.91, 4.95, 6.34], [5.49, 0.43, 9.5], [2.79, 5.15, 4.64], [6.28, 3.8, 1.93], [0.12, 11.14, 10.37], [1.56, 4.04, 0.61], [4.63, 3.6, 8.81]]}}, "density": {"method": "The volume that VASP's r²SCAN gave after the learned potential's quench.", "known_error": "Against 31 measured amorphous metals it was 3% high on average, and its root-mean-square error in a change was 9%.", "g_per_cm3": 13.5}, "resistivity": {"method": "Calculated by the Kubo–Greenwood formula, in r²SCAN without spin, by our plane-wave PAW DFT code, at 500 eV on a shifted 3×3×3 mesh. The formula's delta function is broadened to a half-width of 0.1 eV at 1/e of its height. The conductivity is averaged over the axes. The structure is VASP's relaxed one, with no thermal motion, so the temperature enters only by the Fermi function. Spin–orbit coupling, localisation beyond the cell, and a real sample's impurities, voids and surfaces are left out.", "known_error": "It narrowly missed our bar on 93 measured amorphous metals with under 40% of Mn, Fe and Co. It was about 10% low on average, and the root-mean-square error of the logarithm was 26% (32% among films), against 53% for one constant. By a split made afterwards, the 71 that are based on transition metals give 21% against 28%, with 83% of clearly different pairs in the right order, where our bar is 85%. All ten that measure over 300 µΩ cm came out at 0.4 to 0.7 of that. Only one of the 93 held nitrogen, and none was a boride or phosphide of an early transition metal.", "cautions": ["Some of these results are doubtful; see the notes after them."], "at_300_k_microohm_cm": 200.0, "at_other_broadenings_microohm_cm": {"0.05 eV": 228.0, "0.2 eV": 180.0, "0.4 eV": 172.0}, "notes_on_the_results": {"cautions": ["In this cell, the program found no broadening at which the conductivity is level at 300 K.", "The ten checked alloys that were calculated at over 200 µΩ cm came out at 0.5 to 1.4 of their measured values, and mostly too low."]}}, "density_of_states": {"method": "Our sums over the same levels, in r²SCAN without spin, by our plane-wave PAW DFT code, each broadened by exp(−x²/s²) with s = 0.15 eV, and counting both spins.", "known_error": "It wasn't checked against measurements. A measured Sommerfeld coefficient is larger than the bare one, by the electrons' coupling to vibrations and spins.", "at_the_fermi_level_per_ev_and_atom": 0.48}, "run_times": ["r²SCAN ground state and Kubo–Greenwood sums in our DFT code (100 atoms): 130 s on 16 vCPUs (AMD EPYC)."]}